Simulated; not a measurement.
{"formula": "Mn5Ru3", "space_group": "Cmmm", "property": "magnetic moments under pressure", "method": {"name": "r²SCAN, from cells of slightly less and more volume with the shape and atoms relaxed, at 0 K", "program": "dft", "known_error": "In our tests of r²SCAN on three strongly magnetic metals, the net moment's fall with pressure was within 12% of the measured one in two of them, but three times too small in YFe₂, and in 29 crystals whose d ln m/d ln V was 1 or more, another meta-GGA found no magnetic order in half, and typically differed by a factor of two in the rest."}, "notes": ["r²SCAN can give V, Cr or Mn moments that are too large, or that the real metal lacks, and may then make it far too soft. In one test, on ten metals in which a third or more of the atoms were of those elements and had at least 1 μB, three bulk moduli were 24 to 43% below the measured ones, and the rest within 18%.", "The remaining notes are on the crystal's structure and ground state.", "r²SCAN can give a metal moments that are too large, or that the real one lacks, and can choose the wrong order.", "r²SCAN's large moments on Mn made several metals' volumes over 5% too large in our tests."], "values": {"log_moment_slope_with_log_volume": 0.9, "hydrostatic_bulk_modulus_GPa": 158}, "structure": {"cell": {"a": 7.564, "b": 7.332, "c": 3.901}, "sites": [["Mn", "2a", 0, 0, 0], ["Mn", "4e", 0.25, 0.25, 0], ["Mn", "4h", 0.2694, 0, 0.5], ["Ru", "2b", 0.5, 0, 0], ["Ru", "4j", 0, 0.2285, 0.5]], "relaxed_in": "r²SCAN", "starting_structure": "a calculated one from the Alexandria database"}, "ground_state": {"method": "r²SCAN", "program": "dft", "energy_above_hull_meV_per_atom": 2, "magnetic_order": "ferrimagnetic"}, "notes_on_the_results": {"notes": ["With 2% less and more volume (steps of 0.02 in ln V), and the shape and atoms relaxed, in the same magnetic order, the pressure changes by +3.30 and −3.01 GPa, which is a bulk modulus of 158 GPa. Each 1% of volume changes a by 0.32%, b by 0.34% and c by 0.34%.", "The integral of the spin density's size, which is 2.46 μB per atom, changes by −1.84% when squeezed and by +1.77% when stretched, so d ln m/d ln V is 0.90. The net moment changes by −0.024 and +0.020 μB per formula unit."]}, "run_times": {"this_property": ["r²SCAN relaxation in a fixed cell, 6 runs (8 atoms, 800 k-points, spin-polarised): from 10 s (1 step) to 45 s (3 steps) on 16 vCPUs, summing to 3.4 min."]}}